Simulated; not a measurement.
{"formula": "Ba5Sb5As2", "space_group": "C2/m", "property": "Bader charges", "method": {"name": "r²SCAN+rVV10, with Bader's analysis of the density", "program": "our DFT code", "known_error": "In our tests on over 100 crystals, our DFT code's and VASP's mean charges of an element differed by 0.01 e in the median, and by about 0.3 e at most, in perchlorates, where our DFT code's match a calculation with all the electrons."}, "notes": ["Sites are numbered by element in the order of the structure's list, and are given only where an element's atoms differ by 0.05 e or more.", "A Bader charge is not an oxidation state: in a salt it's usually smaller, and in an alloy it also counts how the atoms share the space.", "Our own script averages the atoms' charges, and gives any maximum of the density on a bond between two like atoms of a non-metal or metalloid to those atoms.", "Electrons between the atoms, as in an electride, count as an atom's unless the density has a maximum there.", "The values leave out spin–orbit coupling."], "values": {"mean_charges_e": {"Ba": 1.27, "Sb": -0.95, "As": -0.78}, "charges_of_unlike_sites_e": {"Ba1": 1.31, "Ba2": 1.27, "Ba3": 1.25, "Sb1": -0.96, "Sb2": -0.73, "Sb3": -1.18}, "mean_basin_volumes_Å3": {"Ba": 29.5, "Sb": 43.2, "As": 29.9}}, "structure": {"cell": {"a": 17.149, "b": 4.798, "c": 12.806, "beta": 126.58}, "sites": [["Ba", "2a", 0, 0, 0], ["Ba", "4i", 0.308, 0, 0.4182], ["Ba", "4i", 0.3769, 0, 0.1861], ["Sb", "2c", 0, 0, 0.5], ["Sb", "4i", 0.0573, 0, 0.3142], ["Sb", "4i", 0.3005, 0, 0.8664], ["As", "4i", 0.3732, 0, 0.7275]], "relaxed_in": "r²SCAN+rVV10", "starting_structure": "a calculated one from the Alexandria database"}, "ground_state": {"method": "r²SCAN+rVV10", "program": "our DFT code", "energy_above_hull_meV_per_atom": 113, "magnetic_order": "none"}, "run_times": {"this_property": ["Our DFT code, r²SCAN+rVV10 single point with Bader charges (12 atoms, 240 k-points): 29 s on 16 vCPUs (Intel Xeon)."]}}